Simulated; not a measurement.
{"formula": "HfMo2", "space_group": "Fd-3m", "property": "the formation energy and the cohesive energy", "method": {"name": "the RPA on formation and cohesion, starting from the crystal as relaxed in r²SCAN", "program": "VASP 6.6.1", "as_run": ["VASP calculated the energy by the RPA, with exact exchange, on r²SCAN's orbitals, for the structure that r²SCAN relaxed, and moved no atom."], "by_quantity": ["formation energy, cohesive energy: RPA"], "in_general": "Exact exchange plus correlation in the random-phase approximation (RPA), on r²SCAN's orbitals, for the relaxed crystal, its elements and most free atoms, without vibrations. It takes metals and magnets. In our tests it missed 41 measured formation enthalpies by 0.05 eV per atom on average, and r²SCAN by 0.07. Twelve light insulators' cohesive energies were 0.1 to 0.4 eV per atom below the measurements in Goldzak et al. (2022). VASP gives the exchange and correlation energies. In a second check, our DFT code repeats them for the crystal and most elements, but no free atom. Our own scripts combine and extrapolate runs with several cutoffs, k-meshes, boxes and frozen cores.", "caveats": ["The error is judged from the changes with the k-mesh and from tests against a second program. The cohesive energy's error also has an allowance for the free atoms, which is largest, and partly a guess, for an open d shell. Both errors leave out the RPA's own error.", "The RPA's orbitals, r²SCAN's and not PBEsol's, were chosen here partly because they matched measured energies and volumes slightly better, in tests that may have included this crystal."]}, "notes": ["VASP calculated the energy by the RPA, with exact exchange, on r²SCAN's orbitals, for the structure that r²SCAN relaxed, and moved no atom.", "The error is judged from the changes with the k-mesh and from tests against a second program. The cohesive energy's error also has an allowance for the free atoms, which is largest, and partly a guess, for an open d shell. Both errors leave out the RPA's own error. The calculations went as far as 64 k-points for HfMo₂, with reduced cutoffs on the finest mesh."], "structure": {"origin_choice": 2, "cell": {"a": 7.551}, "sites": [["Hf", "8a", 0.125, 0.125, 0.125], ["Mo", "16d", 0.5, 0.5, 0.5]], "relaxed_in": "r²SCAN", "starting_structure": "a measured one from the Crystallography Open Database"}, "values": {"formation_energy_by_the_RPA_in_eV_per_atom": -0.13, "cohesive_energy_by_the_RPA_in_eV_per_atom": 6.47}, "notes_on_the_results": {"notes": ["Formation energy by the RPA: −0.13 ± 0.04 eV per atom, from hcp Hf (space group P6_3/mmc) and bcc Mo (space group Im-3m), whose energies were found beforehand. Solid Hf and Mo are as r²SCAN+rVV10 relaxed them.", "r²SCAN itself gives a formation energy of −0.166 eV per atom.", "Cohesive energy by the RPA: 6.47 ± 0.12 eV per atom, from free atoms, without zero-point motion. For comparison, it gives 6.3 ± 0.3 for hcp Hf and 6.34 for bcc Mo, in eV per atom.", "r²SCAN itself gives a cohesive energy of 6.04 eV per atom. All of these leave out spin–orbit coupling, which lowers a free atom of Hf, whose shell is open. That alone would make a measured cohesive energy lower."], "on_the_method": {"uncertainty_of_the_calculation": {"formation energy": "0.04 eV per atom", "cohesive energy": "0.12 eV per atom"}}}, "run_times": {"this_calculation": ["Choice of k-meshes: 1 s on 4 vCPUs (AMD EPYC).", "VASP, r²SCAN ground state (6 atoms, 12×12×12 k-mesh): 89 s on 16 vCPUs (AMD EPYC).", "VASP, RPA@r²SCAN total energy with its ground state (6 atoms, 3×3×3 k-mesh, 460 eV cutoff, all bands, 307 eV response cutoff): 41 min on 32 vCPUs (AMD EPYC).", "VASP, RPA@r²SCAN total energy at reduced cutoffs with its ground state, 2 runs (6 atoms, 380 eV cutoff, bands to 204 eV, 139 eV response cutoff): 3.7 min (3×3×3 k-mesh) and 8.0 min (32 k-points) on 16 vCPUs.", "VASP, RPA@r²SCAN total energy at reduced cutoffs with its ground state (6 atoms, 4×4×4 k-mesh, 380 eV cutoff, bands to 204 eV, 139 eV response cutoff): 6.6 min on 32 vCPUs (AMD EPYC).", "Together these used 29 vCPU-hours."]}}